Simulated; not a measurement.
{"formula": "Cd5Te4S", "space_group": "R3m", "property": "spin–orbit splittings at the band edges", "method": {"name": "r²SCAN with spin–orbit coupling", "program": "dft", "known_error": "In our tests on 11 semiconductors with no atom heavier than tellurium, r²SCAN's split-off energies were typically 5% under the measured ones (in Carrier and Wei, arXiv:cond-mat/0403409), while its gaps are usually too narrow, and its spin splittings have had only one test against measurement (Sakano et al., arXiv:1205.3005)."}, "notes": ["The bands, and so the gap, were made self-consistent with spin–orbit coupling, with no atom moved.", "The remaining notes are on the crystal's structure and ground state.", "Without spin–orbit coupling, a narrow gap in r²SCAN+rVV10 of a compound of Sb, Te, Hg or Tl can be too wide as well as too narrow.", "With spin–orbit coupling a gap in r²SCAN+rVV10 is usually too narrow, so it needn't be nearer the real one than the gap without."], "caution": "Some of these results are doubtful; see the notes after them.", "values": {"r²SCAN_gap_without_the_coupling_eV": 0.75, "r²SCAN_gap_with_the_coupling_eV": 0.49, "valence_top_at": "Γ", "conduction_bottom_at": "Γ", "valence_spin_splitting_meV": 0, "valence_spin_splitting_coefficient_α_eV_Å": "under 0.05", "conduction_spin_splitting_meV": 0, "conduction_spin_splitting_coefficient_α_eV_Å": 0.35}, "structure": {"cell": {"a": 4.513, "c": 55.361}, "sites": [["Cd", "3a", 0, 0, 0], ["Cd", "3a", 0, 0, 0.1949], ["Cd", "3a", 0, 0, 0.3898], ["Cd", "3a", 0, 0, 0.5974], ["Cd", "3a", 0, 0, 0.7923], ["Te", "3a", 0, 0, 0.1441], ["Te", "3a", 0, 0, 0.5466], ["Te", "3a", 0, 0, 0.7416], ["Te", "3a", 0, 0, 0.949], ["S", "3a", 0, 0, 0.3441]], "relaxed_in": "r²SCAN+rVV10", "starting_structure": "a calculated one from the Materials Project"}, "ground_state": {"method": "r²SCAN+rVV10", "program": "dft", "energy_above_hull_meV_per_atom": 31, "magnetic_order": "none"}, "notes_on_the_results": {"notes": ["r²SCAN's gap with the coupling, 0.49 eV, is well under HSE06's with spin–orbit coupling, 0.83, which can make the spin splittings many times too large.", "Without the coupling, neither edge is a threefold level that lies clear of the other bands, so no split-off energy is given.", "Spins at the valence edge: the band's two branches lie within 1 meV of each other. Near Γ they have no splitting that is linear in k, or one with a coefficient under 0.05 eV Å.", "Spins at the conduction edge: the band's two branches lie within 1 meV of each other. Near Γ they part by 2αk, with a linear coefficient α of 0.35 eV Å across [0 0 1] and next to nothing along it. The spins circle round the point at right angles to k, in Rashba's pattern. Their component along any one axis makes up at most 50% of their squared length, with each direction of k weighted by its splitting squared. By the same measure, Rashba's pattern makes up 100%."]}, "run_times": {"this_property": ["r²SCAN single point, 2 runs (10 atoms): 10 s (25 k-points) and 14 s (128 k-points) on 4 vCPUs (AMD EPYC).", "r²SCAN single point with band energies (10 atoms, 100 k-points, bands at 58 k-points): 12 s on 16 vCPUs (AMD EPYC).", "r²SCAN single point with band energies (10 atoms, 100 k-points, bands at 3 k-points): 16 s on 4 vCPUs (AMD EPYC).", "r²SCAN+SOC single point with band energies (10 atoms, 64 k-points, with a search for the band edges over many further k-points): 59 s on 16 vCPUs (AMD EPYC).", "Together these used 22 vCPU-minutes."]}}